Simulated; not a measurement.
{"formula": "Cs2Hg3Sn2S8", "space_group": "P-1", "property": "band gap under pressure", "method": {"name": "r²SCAN+rVV10, from cells of slightly less and more volume with the shape and atoms relaxed, at 0 K", "program": "dft", "known_error": "In our tests of r²SCAN on nine mostly stiff crystals without moments, the gap's dE/d ln V was on average 1.0 eV from the measured one and its dE/dP 7 meV per GPa, though a soft crystal's error per GPa can be many times that."}, "notes": ["The slopes leave out spin–orbit coupling, which can change them.", "The remaining notes are on the crystal's structure and ground state.", "The gap in r²SCAN+rVV10 is typically 20 to 30% too narrow, by our tests."], "caution": "Some of these results are doubtful; see the notes after them.", "structure": {"cell": {"a": 6.818, "b": 7.895, "c": 9.124, "alpha": 107.66, "beta": 92.71, "gamma": 109.44}, "sites": [["Cs", "2i", 0.3877, 0.5423, 0.7524], ["Hg", "1a", 0, 0, 0], ["Hg", "2i", 0.1652, 0.9135, 0.622], ["Sn", "2i", 0.2432, 0.8328, 0.2379], ["S", "2i", -0.0068, 0.6987, -0.0036], ["S", "2i", 0.1662, 0.6364, 0.3982], ["S", "2i", 0.2272, 0.1362, 0.3842], ["S", "2i", 0.4245, 0.1385, 0.8507]], "relaxed_in": "r²SCAN+rVV10", "starting_structure": "a calculated one from the Materials Project"}, "values": {"gap_slope_with_pressure_meV_per_GPa": -9.6, "gap_slope_with_log_volume_eV": 0.19, "least_direct_gap_slope_with_log_volume_eV": -0.4, "hydrostatic_bulk_modulus_GPa": 20.4}, "ground_state": {"method": "r²SCAN+rVV10", "program": "dft", "energy_above_hull_meV_per_atom": 0, "band_gap_eV": 2.01, "band_gap_with_spin_orbit_eV": 2.01, "magnetic_order": "none"}, "notes_on_the_results": {"notes": ["With 2% less and more volume (steps of 0.02 in ln V), and the shape and atoms relaxed, the pressure changes by +0.44 and −0.38 GPa, which is a bulk modulus of 20.4 GPa. Each 1% of volume changes a by 0.20%, b by 0.36% and c by 0.36%, and the angles too.", "The r²SCAN+rVV10 gap changes by −3 meV when squeezed and by +5 meV when stretched, so dE/d ln V is 0.19 eV and dE/dP is −9.6 meV per GPa.", "The least direct gap changes by +9 meV when squeezed and by −7 meV when stretched, so its dE/d ln V is −0.40 eV and its dE/dP is 19.5 meV per GPa.", "A slope of under 1 eV in the volume is within the method's error, so even its sign is unsure."]}, "run_times": {"this_property": ["r²SCAN+rVV10 relaxation in a fixed cell, 11 runs (15 atoms, 100 k-points): from 15 s (3 steps) to 54 s (6 steps) on 16 vCPUs (AMD EPYC), summing to 6.6 min.", "r²SCAN+rVV10 single point with band energies, 3 runs (15 atoms, 24 k-points, bands at 76 k-points): 12 to 17 s each on 16 vCPUs (AMD EPYC), summing to 43 s.", "Together these used 2.0 vCPU-hours."]}}